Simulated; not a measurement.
{"formula": "Mg2Ge", "space_group": "Fm-3m", "property": "the gap in a hybrid whose share of exact exchange follows the crystal's screening", "method": {"name": "a dielectric-dependent hybrid, starting from the crystal as relaxed in r²SCAN", "program": "dft", "run_in": "DD-r²SCANH with spin–orbit coupling", "in_general": "DD-r²SCANH is r²SCAN with a share 1/ε∞ of exact exchange at every range. Elements beyond Ni bring spin–orbit coupling, except beside some lanthanides. Zero-point motion, narrowing wide gaps by up to 1 eV, is omitted. Allowing for both, over 39 solids (Riemelmoser et al., 2026, Nat. Commun. 17, 8323) its mean error was 0.1 eV for gaps under 4.5 eV and 0.4 above. HSE06 rivals it only below 2 eV. The DFT code gives the permittivity and the levels, and our own scripts find the band edges among them.", "caveats": ["This hybrid has no fitted number, but its authors chose r²SCAN as its base by agreement with measured band gaps, and this crystal may have been among those compared."]}, "notes": ["The DFT code calculated the crystal as relaxed in r²SCAN, with no atom moved, in the dielectric-dependent hybrid DD-r²SCANH, which here is r²SCAN with 7.7% exact exchange at every range.", "That share is the inverse of the electronic permittivity, which by perturbation theory in r²SCAN is 13.0."], "structure": {"cell": {"a": 6.367}, "sites": [["Mg", "8c", 0.25, 0.25, 0.25], ["Ge", "4a", 0, 0, 0]], "relaxed_in": "r²SCAN", "starting_structure": "a measured one from the Crystallography Open Database"}, "values": {"band_gap_by_DD-r²SCANH_in_eV": 0.63, "excess_of_the_least_direct_gap_over_the_band_gap_by_DD-r²SCANH_in_eV": 1.27, "electronic_permittivity_by_r²SCAN": 13.03}, "notes_on_the_results": {"notes": ["Band gap in DD-r²SCANH, with spin–orbit coupling: 0.63 eV, indirect, from Γ to X. The least direct gap is 1.89 eV, at Γ. Without the coupling the band gap is 0.69 eV."]}, "run_times": {"this_calculation": ["r²SCAN DFPT permittivity and Born charges with their ground state (3 atoms, 6×6×6 k-mesh, 8×8×8 non-uniform k-mesh for the field's response in a reduced basis): 30 s on 4 vCPUs (Intel Xeon).", "r²SCAN-based global hybrid single point (3 atoms, 6×6×6 k-mesh): 9 s on 16 vCPUs (Intel Xeon).", "r²SCAN-based global hybrid single point with band energies (3 atoms, 6×6×6 k-mesh, bands at 1 k-point): 13 s on 16 vCPUs (Intel Xeon).", "r²SCAN+SOC single point with band energies (3 atoms, 6×6×6 k-mesh, with a search for the band edges over many further k-points): 10 s on 4 vCPUs (Intel Xeon).", "r²SCAN-based global hybrid+SOC single point (3 atoms, 6×6×6 k-mesh): 16 s on 16 vCPUs (Intel Xeon).", "Together these used 13 vCPU-minutes."]}}